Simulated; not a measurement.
{"formula": "Ca3Ni7B2", "space_group": "R-3m", "property": "plasma frequency and Fermi velocity", "method": {"name": "r²SCAN", "program": "The DFT code and BoltzTraP2 26.3.1", "known_error": "In our tests on 28 metals, its plasma frequencies missed the measured ones by 13% in the median and were mostly too high, most of all in the magnets Fe and FeSn, at 1.7 and 2.6 times the measured."}, "notes": ["BoltzTraP2 interpolated the bands from 1030 irreducible k-points. The sums over the Fermi surface are at 300 K, without spin–orbit coupling. The plasma frequency is Drude's, unscreened. All electrons are taken to have one mean free path λ, which isn't calculated. Correlations that make electrons heavier are left out."], "structure": {"cell": {"a": 5.101, "c": 21.094}, "sites": [["Ca", "3a", 0, 0, 0], ["Ca", "6c", 0, 0, 0.1451], ["Ni", "3b", 0, 0, 0.5], ["Ni", "18h", 0.1624, 0.8376, 0.3979], ["B", "6c", 0, 0, 0.3304]], "relaxed_in": "r²SCAN", "starting_structure": "a measured one from the Crystallography Open Database"}, "values": {"plasma_frequency_eV": 2.22, "rms_fermi_velocity_1e5_m_per_s": 3.44, "resistivity_times_mean_free_path_1e-16_ohm_m2": 36.6, "lowest_plasma_frequency_eV": 1.81, "highest_plasma_frequency_eV": 2.87, "resistivity_times_mean_free_path_along_best_axis_1e-16_ohm_m2": 23.6, "resistivity_times_mean_free_path_along_worst_axis_1e-16_ohm_m2": 50.5}, "ground_state": {"method": "r²SCAN", "program": "dft", "energy_above_hull_meV_per_atom": 0, "magnetic_order": "none"}, "notes_on_the_results": {"notes": ["The plasma frequency is 1.81 eV in the ab plane and 2.87 along c, with a root mean square of 2.22.", "The resistivity times λ is 50.5 × 10⁻¹⁶ Ω m² in the ab plane and 23.6 along c, with a harmonic mean of 36.6."]}, "run_times": {"this_property": ["r²SCAN single point with band energies (12 atoms, 320 k-points, bands at 58 k-points): 18 s on 4 vCPUs (AMD EPYC).", "r²SCAN single point with band energies, 7 runs (12 atoms, 320 k-points): from 11 s (bands at 515 k-points) to 25 s (bands at 396 k-points) on 16 vCPUs, summing to 2.0 min.", "BoltzTraP2, band interpolation and Boltzmann transport, 4 runs (12 atoms, 8 bands): from 4 s (58 irreducible k-points) to 11 s (1,030 irreducible k-points) on 4 vCPUs (AMD EPYC), summing to 25 s.", "Together these used 34 vCPU-minutes."]}}